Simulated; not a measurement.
{"subject": "Diffusion of one Fe adatom on Au(111)", "series": ["Adatoms on Au(111), in which the adatom changes", "Fe adatoms on metals' close-packed faces, in which the substrate's metal changes"], "substrate": "The cell has Au₆₄ and one adatom, in 11.60 × 11.60 Å at 60°, and is 22.6 Å high. It was cut from the fcc crystal (a = 4.101 Å in r²SCAN+rVV10), with close-packed rows along x, and its lowest 32 atoms are held. The clean slab was relaxed in each semilocal method, also from one random shake, which found nothing lower by over 0.02 eV. No other reconstruction was tried, whatever the real face does.", "method": {"r²SCAN+rVV10": "Plane-wave PAW in the DFT code, with a cutoff of 510 eV (the middle of a smooth one), 3 × 3 k-points centred on Γ, Gaussian smearing of 0.15 eV extrapolated to zero, and a dipole correction. Spin is collinear, with a free moment. Each site and saddle is converged to 0.03 eV/Å on DFT's own forces, and each saddle's DFT curvature along its path is negative or nearly zero, unless a doubt says otherwise. Forces had an SCF tolerance of 1e-6 eV an atom, which is looser than the default. Each energy had the default, and the program's search for lower electronic states.", "PBEsol": "Converged in the same way at its own lattice constant (-0.4%), with a cutoff of 420 eV. Its points began at r²SCAN+rVV10's, and it had no search of its own for other sites or paths.", "RPBE": "Converged in the same way at its own lattice constant (+2.4%), with a cutoff of 420 eV. Its points began at r²SCAN+rVV10's, and it had no search of its own for other sites or paths.", "search": "The learned potential PET-OMat-S v1.0.0, corrected to this case's 14 r²SCAN+rVV10 points, proposed the structures. From 6 unlike places it found 2 sites and traced 2 paths between sites, and 4 exchanges with one surface atom, of which DFT followed the lowest if it came within about 0.6 eV of the hops. Every energy here is DFT's, but which sites a saddle joins, and the stability of each point in other directions, rest on that corrected potential. An exchange that DFT didn't follow can still end far below the adatom's lowest site.", "left_out": "The energies have no zero-point or thermal part, and no spin–orbit coupling. The cell is neutral, and the surface has no defects but those named."}, "known_errors": ["Against 87 measured barriers on flat faces, mostly of metals, r²SCAN+rVV10's median error is 26% (0.08 eV), more often too high than too low, which misses our mark of 20%. Between cases that share an adatom or a substrate and differ by over 0.1 eV, it has the right order in 169 of 186 pairs, with a mean error of 47% of the mean difference. The measurements have errors too, and those of different laboratories sometimes differ severalfold. On the 67 that all three have, the median errors are 25% in r²SCAN+rVV10, 26% in PBEsol and 19% in RPBE.", "Against 26 measured adsorption energies of metal atoms, nearly all on metals, r²SCAN+rVV10's median error is 26% (0.53 eV; always guessing the measured median gives 15%), and it binds too strongly in 21. That misses our mark of 10%.", "A harder search from other starts, begun on another potential, was made for 24 random cases of this sort. It changed none of 31 barriers by over 0.03 eV, and 2 more had a value in only one of the searches. Rearranged structures are only met by chance, and it met one over 0.1 eV below the usual search's lowest in 1 of those cases. In one its lowest site was 1.6 eV (20%) higher.", "In 15 random cases on flat metals, two more layers with a finer k-mesh and more vacuum changed barriers by a mean of 0.01 eV (2% of their mean size) and at most 0.03 eV, and adsorption energies by a mean of 0.04 eV (1% or less of their mean size) and at most 0.14 eV. In 1 case the larger cell gave no barrier. In one more the two cells' lowest sites were unlike structures, 2.8 eV apart.", "In 11 random cases on flat metals, a wider cell changed barriers by a mean of 0.01 eV (3% of their mean size) and at most 0.07 eV, and adsorption energies by a mean of 0.04 eV (1% of their mean size) and at most 0.11 eV. In one more the two cells' lowest sites were unlike structures, 1.1 eV apart."], "meanings": "An adsorption energy is from the clean slab and the free atom, and is negative where the atom binds. A barrier for hopping is the highest saddle on the lowest route that was found from the adatom's lowest site to a copy of it, less that site's energy. A structure counts as rearranged, and not as a site, if an atom of the slab has left its place, or if the adatom lies over 2 Å below where it would touch the slab from above (by covalent radii).", "energies_eV": {"barrier for hopping, in the easiest direction": {"r²SCAN+rVV10": 0.119, "PBEsol": 0.117, "RPBE": 0.086}, "adsorption energy": {"r²SCAN+rVV10": -3.127, "PBEsol": -3.399, "RPBE": -2.43}}, "agreement_between_methods": ["The barrier for hopping spans 0.033 eV among these 3 methods, or 31% of their mean size.", "The adsorption energy spans 0.969 eV among these 3 methods, or 32% of their mean size.", "They agree on the sign of each energy that more than one of them gives."], "rates_per_second": {"about": "At 25, 100, 250 and 400 °C, for crossing one copy of that saddle from the site that its barrier counts from, by transition-state theory with no tunnelling or recrossing. Every method takes r²SCAN+rVV10's prefactors, which treat the adatom alone, on a held slab, as a quantum harmonic oscillator. The prefactors haven't been checked against measurements, and an error of 0.1 eV in a barrier changes a rate 49-fold at 25 °C and 5.6-fold at 400 °C.", "hopping, in the easiest direction": {"prefactor": "3.0e12, 3.0e12, 3.0e12, 3.0e12 (from vibrations of 3.9, 4.0 and 5.9 THz at the site, and 5.2 and 5.9 THz across the saddle)", "note": "The barrier is under 3 kT from 100 °C in RPBE, and from 250 °C in r²SCAN+rVV10 and PBEsol. The motion is then no longer by separate hops, and the rate is only a scale.", "r²SCAN+rVV10": "2.9e10, 7.4e10, 2.1e11, 3.8e11", "PBEsol": "3.1e10, 7.8e10, 2.2e11, 4.0e11", "RPBE": "1.0e11, 2.1e11, 4.4e11, 6.8e11", "fastest_over_slowest": "3.6, 2.8, 2.1, 1.8"}}, "routes_in_r²SCAN+rVV10": {"barrier for hopping, in the easiest direction": "Routes of this height span the whole plane. On the corrected potential one of them has 2 moves, of 1.7 and 1.7 Å, and advances by (-1.4, 2.5) Å."}, "sites_and_saddles_in_r²SCAN+rVV10": {"lowest site": {"place": "an fcc hollow (above no atom of the second layer)", "nearest_neighbours_A": "3 Au at 2.51", "height_over_the_clean_slab's_outermost_atom_A": 1.75, "most_displaced_atom_of_the_slab": "Au, by 0.13 Å", "adatom's_Bader_charge_e": 0.67, "adatom's_Hirshfeld_moment_muB": 3.51, "cell's_moment_muB": 3.32, "change_in_the_work_function_eV": -0.6, "atoms_around_the_adatom_A": "Fe 0.00 0.00 0.00; Au 1.56 -0.91 -1.75; Au 0.00 1.81 -1.75; Au -1.57 -0.90 -1.74; Au 2.90 1.68 -1.75; Au 0.00 -3.36 -1.75; Au -2.91 1.68 -1.75"}, "saddle of the hop": {"energy_over_the_lowest_site_eV": 0.119, "place": "a bridge", "nearest_neighbours_A": "2 Au at 2.46, 1 Au at 2.78", "height_over_the_clean_slab's_outermost_atom_A": 1.72, "most_displaced_atom_of_the_slab": "Au, by 0.24 Å", "adatom's_Bader_charge_e": 0.68, "adatom's_Hirshfeld_moment_muB": 3.48, "cell's_moment_muB": 3.26, "change_in_the_work_function_eV": -0.57, "adatom's_rough_share_of_the_motion_along_the_path": 0.87, "atoms_around_the_adatom_A": "Fe 0.00 0.00 0.00; Au -1.68 0.12 -1.80; Au 1.68 0.12 -1.80; Au 0.00 -2.30 -1.57; Au 0.00 2.51 -1.58; Au 0.00 -0.71 -4.09; Au -2.94 -2.43 -1.72; Au 2.94 -2.43 -1.72"}, "other site 1": {"energy_over_the_lowest_site_eV": 0.047, "place": "an hcp hollow (above an atom of the second layer)", "nearest_neighbours_A": "3 Au at 2.52", "height_over_the_clean_slab's_outermost_atom_A": 1.78, "most_displaced_atom_of_the_slab": "Au, by 0.12 Å", "adatom's_Bader_charge_e": 0.67, "adatom's_Hirshfeld_moment_muB": 3.51, "cell's_moment_muB": 3.3, "change_in_the_work_function_eV": -0.61, "atoms_around_the_adatom_A": "Fe 0.00 0.00 0.00; Au 1.55 0.90 -1.77; Au -1.55 0.90 -1.77; Au 0.00 -1.80 -1.77; Au 0.00 3.36 -1.77; Au 2.91 -1.68 -1.77; Au -2.91 -1.68 -1.77; Au 0.00 0.00 -4.14"}}, "clean_surface": {"work_function_eV": {"r²SCAN+rVV10": 5.18, "PBEsol": 5.23, "RPBE": 4.95}, "top_layer's_d_band_centre_from_the_Fermi_level_eV": {"r²SCAN+rVV10": {"Au": -3.71}}}, "free_atom": {"moment_muB": {"r²SCAN+rVV10": 4.0, "PBEsol": 4.0, "RPBE": 4.0}}, "run_times": ["r²SCAN+rVV10 relaxation of a bulk metal in the DFT code (1 atoms): 8 s on 8 vCPUs (AMD EPYC).", "r²SCAN+rVV10 relaxation of a clean slab (64 atoms): 400 s on 16 vCPUs (AMD EPYC).", "search for sites and paths on the learned potential PET-OMat-S v1.0.0 (65 atoms): 91 s on 8 vCPUs (Intel Xeon).", "r²SCAN+rVV10 single points that steer the search in the DFT code, 5 runs (65 atoms): 20 to 28 s each on one H100.", "search for sites and paths on the learned potential PET-OMat-S v1.0.0, corrected to the DFT points so far, 2 runs (65 atoms): 131 to 184 s each on 8 vCPUs (AMD EPYC, Intel Xeon).", "r²SCAN+rVV10 points that settle a minimum, and its search for lower states, in the DFT code, 2 runs (65 atoms): 32 to 34 s each on one H100.", "r²SCAN+rVV10 points that settle a saddle, and its search for lower states, in the DFT code (65 atoms): 49 s on one H100.", "r²SCAN+rVV10 single point of a clean slab, with the search for lower states, in the DFT code (64 atoms): 573 s on 16 vCPUs (AMD EPYC).", "r²SCAN+rVV10 states of a free atom in the DFT code (1 atoms): 74 s on 8 vCPUs (AMD EPYC).", "r²SCAN+rVV10 single points for the adatom's vibrations in the DFT code, 2 runs (65 atoms): 42 to 44 s each on one H100.", "PBEsol relaxation of a bulk metal in the DFT code (1 atoms): 7 s on 8 vCPUs (AMD EPYC).", "PBEsol relaxation of a clean slab, 2 runs (64 atoms): 18 to 185 s each on 16 vCPUs (AMD EPYC).", "PBEsol single point of a clean slab, with the search for lower states, in the DFT code (64 atoms): 193 s on 16 vCPUs (AMD EPYC).", "PBEsol states of a free atom in the DFT code (1 atoms): 20 s on 8 vCPUs (AMD EPYC).", "PBEsol points that settle a minimum, and its search for lower states, in the DFT code, 2 runs (65 atoms): 26 to 29 s each on one H100.", "PBEsol points that settle a saddle, and its search for lower states, in the DFT code (65 atoms): 38 s on one H100.", "RPBE relaxation of a bulk metal in the DFT code (1 atoms): 7 s on 8 vCPUs (AMD EPYC).", "RPBE relaxation of a clean slab, 2 runs (64 atoms): 19 to 195 s each on 16 vCPUs (AMD EPYC).", "RPBE single point of a clean slab, with the search for lower states, in the DFT code (64 atoms): 187 s on 16 vCPUs (AMD EPYC).", "RPBE states of a free atom in the DFT code (1 atoms): 76 s on 8 vCPUs (AMD EPYC).", "RPBE points that settle a minimum, and its search for lower states, in the DFT code, 2 runs (65 atoms): 31 to 34 s each on one H100.", "RPBE points that settle a saddle, and its search for lower states, in the DFT code (65 atoms): 45 s on one H100."]}